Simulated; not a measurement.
{"formula": "Sc2Zn", "space_group": "Pnma", "property": "plasma frequency and Fermi velocity", "method": {"name": "r²SCAN", "program": "The DFT code and BoltzTraP2 26.3.1", "known_error": "In our tests on 28 metals, its plasma frequencies missed the measured ones by 13% in the median and were mostly too high, most of all in the magnets Fe and FeSn, at 1.7 and 2.6 times the measured."}, "notes": ["BoltzTraP2 interpolated the bands from 378 irreducible k-points. The sums over the Fermi surface are at 300 K, without spin–orbit coupling. The plasma frequency is Drude's, unscreened. All electrons are taken to have one mean free path λ, which isn't calculated. Correlations that make electrons heavier are left out."], "structure": {"cell": {"a": 6.232, "b": 4.696, "c": 8.38}, "sites": [["Sc", "4c", 0.0178, 0.25, 0.2004], ["Sc", "4c", 0.1778, 0.25, 0.5746], ["Zn", "4c", 0.2297, 0.25, 0.9012]], "relaxed_in": "r²SCAN", "starting_structure": "a calculated one from the Open Quantum Materials Database"}, "values": {"plasma_frequency_eV": 1.63, "rms_fermi_velocity_1e5_m_per_s": 2.4, "resistivity_times_mean_free_path_1e-16_ohm_m2": 48.6, "lowest_plasma_frequency_eV": 1.4, "highest_plasma_frequency_eV": 1.89, "resistivity_times_mean_free_path_along_best_axis_1e-16_ohm_m2": 34.1, "resistivity_times_mean_free_path_along_worst_axis_1e-16_ohm_m2": 62.3}, "ground_state": {"method": "r²SCAN", "program": "dft", "energy_above_hull_meV_per_atom": 0, "magnetic_order": "none"}, "notes_on_the_results": {"notes": ["The plasma frequency is 1.89 eV along b, 1.58 along c and 1.40 along a, with a root mean square of 1.63. On their own k-mesh, these sums have 0.36 states per eV and atom at the Fermi level.", "The resistivity times λ is 34.1 × 10⁻¹⁶ Ω m² along b, 61.0 along c and 62.3 along a, with a harmonic mean of 48.6."]}, "run_times": {"this_property": ["r²SCAN single point with band energies, 5 runs (12 atoms, 200 k-points): from 11 s (bands at 60 k-points) to 21 s (bands at 320 k-points) on 16 vCPUs (AMD EPYC), summing to 84 s.", "BoltzTraP2, band interpolation and Boltzmann transport, 3 runs (12 atoms, 8 bands): from 3 s (60 irreducible k-points) to 3 s (378 irreducible k-points) on 4 vCPUs (AMD EPYC), summing to 9 s.", "Together these used 23 vCPU-minutes."]}}